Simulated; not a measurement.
{"formula": "C10H13ClN4O3", "space_group": "P-1", "property": "electric field gradients and quadrupole couplings", "method": {"name": "r²SCAN+rVV10", "program": "dft", "known_error": "In our tests on 74 crystals, 83 quadrupole couplings of various elements lay typically 10% from the measured ones, and within 25% four times in five, though small ones can be far off."}, "notes": ["The gradients are for atoms at rest. Vzz is the tensor's principal value of largest size. A coupling is the size of eQVzz/h, for the isotope's tabulated quadrupole moment Q (Stone, IAEA, INDC(NDS)-0833, 2021). A site's number counts its element's sites in the structure's order.", "Our tests had no ²H, and no ¹⁴N in a molecule. Where water or a CH₃, NH₃ or NH₄ group turns, a measured coupling is an average, and can be far smaller.", "The remaining notes are on the crystal's structure and ground state.", "In a crystal of molecules, the gap in r²SCAN+rVV10 was typically 35 to 45% narrower than by G₀W₀ in our tests."], "caution": "Some of these results are doubtful; see the notes after them.", "structure": {"cell": {"a": 4.856, "b": 9.371, "c": 12.875, "alpha": 68.05, "beta": 85.39, "gamma": 86.14}, "sites": [["C", "2i", 0.0102, 0.4878, 0.3464], ["C", "2i", 0.0918, 0.0054, 0.6675], ["C", "2i", 0.1707, 0.3584, 0.4307], ["C", "2i", 0.1674, 0.5881, 0.1498], ["C", "2i", 0.2618, 0.1189, 0.7915], ["C", "2i", 0.3575, 0.6985, 0.9513], ["C", "2i", 0.3605, 0.6853, 0.2816], ["C", "2i", 0.3766, 0.2148, 0.0951], ["C", "2i", 0.4557, 0.2217, 0.8066], ["C", "2i", 0.4648, 0.2306, 0.912], ["H", "2i", 0.0274, 0.2844, 0.4942], ["H", "2i", 0.1035, 0.4459, 0.6089], ["H", "2i", 0.1241, 0.9548, 0.3286], ["H", "2i", 0.1361, 0.5569, 0.6923], ["H", "2i", 0.1106, 0.8866, 0.7269], ["H", "2i", 0.1485, 0.0066, 0.5837], ["H", "2i", 0.1722, 0.0848, 0.0141], ["H", "2i", 0.176, 0.7692, 0.9159], ["H", "2i", 0.2072, 0.292, 0.1056], ["H", "2i", 0.3206, 0.4004, 0.4696], ["H", "2i", 0.3533, 0.5893, 0.9403], ["H", "2i", 0.4117, 0.1696, 0.6319], ["H", "2i", 0.4025, 0.1194, 0.1745], ["O", "2i", -0.0003, 0.5144, 0.127], ["O", "2i", 0.0942, 0.0462, 0.8691], ["O", "2i", 0.3443, 0.6802, 0.3798], ["N", "2i", 0.1867, 0.5903, 0.2559], ["N", "2i", 0.274, 0.1038, 0.6912], ["N", "2i", 0.3224, 0.1582, 0.0075], ["N", "2i", 0.3552, 0.6754, 0.0707], ["Cl", "2i", 0.3705, 0.2397, 0.3667]], "relaxed_in": "r²SCAN+rVV10", "starting_structure": "a measured one from the Crystallography Open Database"}, "values": {"sites": {"C1": {"Vzz_1e21_V_per_m2": 3.42, "asymmetry": 0.52}, "C2": {"Vzz_1e21_V_per_m2": 3.01, "asymmetry": 0.08}, "C3": {"Vzz_1e21_V_per_m2": 5.05, "asymmetry": 0.23}, "C4": {"Vzz_1e21_V_per_m2": 2.03, "asymmetry": 0.86}, "C5": {"Vzz_1e21_V_per_m2": 2.99, "asymmetry": 0.34}, "C6": {"Vzz_1e21_V_per_m2": 3.87, "asymmetry": 0.3}, "C7": {"Vzz_1e21_V_per_m2": -2.85, "asymmetry": 0.9}, "C8": {"Vzz_1e21_V_per_m2": 3.29, "asymmetry": 0.41}, "C9": {"Vzz_1e21_V_per_m2": -1.39, "asymmetry": 0.26}, "C10": {"Vzz_1e21_V_per_m2": -2.81, "asymmetry": 0.79}, "H1": {"Vzz_1e21_V_per_m2": 2.7, "asymmetry": 0.04, "isotope": "2H", "quadrupole_coupling_size_MHz": 0.187, "highest_NQR_line_MHz": 0.142}, "H2": {"Vzz_1e21_V_per_m2": 2.72, "asymmetry": 0.07, "isotope": "2H", "quadrupole_coupling_size_MHz": 0.188, "highest_NQR_line_MHz": 0.144}, "H3": {"Vzz_1e21_V_per_m2": 2.74, "asymmetry": 0.06, "isotope": "2H", "quadrupole_coupling_size_MHz": 0.189, "highest_NQR_line_MHz": 0.145}, "H4": {"Vzz_1e21_V_per_m2": 2.67, "asymmetry": 0.06, "isotope": "2H", "quadrupole_coupling_size_MHz": 0.184, "highest_NQR_line_MHz": 0.141}, "H5": {"Vzz_1e21_V_per_m2": 2.76, "asymmetry": 0.07, "isotope": "2H", "quadrupole_coupling_size_MHz": 0.191, "highest_NQR_line_MHz": 0.146}, "H6": {"Vzz_1e21_V_per_m2": 2.78, "asymmetry": 0.07, "isotope": "2H", "quadrupole_coupling_size_MHz": 0.192, "highest_NQR_line_MHz": 0.147}, "H7": {"Vzz_1e21_V_per_m2": 3.35, "asymmetry": 0.11, "isotope": "2H", "quadrupole_coupling_size_MHz": 0.231, "highest_NQR_line_MHz": 0.18}, "H8": {"Vzz_1e21_V_per_m2": 2.73, "asymmetry": 0.08, "isotope": "2H", "quadrupole_coupling_size_MHz": 0.188, "highest_NQR_line_MHz": 0.145}, "H9": {"Vzz_1e21_V_per_m2": 2.59, "asymmetry": 0.06, "isotope": "2H", "quadrupole_coupling_size_MHz": 0.179, "highest_NQR_line_MHz": 0.137}, "H10": {"Vzz_1e21_V_per_m2": 2.69, "asymmetry": 0.06, "isotope": "2H", "quadrupole_coupling_size_MHz": 0.186, "highest_NQR_line_MHz": 0.142}, "H11": {"Vzz_1e21_V_per_m2": 2.74, "asymmetry": 0.06, "isotope": "2H", "quadrupole_coupling_size_MHz": 0.19, "highest_NQR_line_MHz": 0.145}, "H12": {"Vzz_1e21_V_per_m2": 3.24, "asymmetry": 0.19, "isotope": "2H", "quadrupole_coupling_size_MHz": 0.224, "highest_NQR_line_MHz": 0.178}, "H13": {"Vzz_1e21_V_per_m2": 2.75, "asymmetry": 0.04, "isotope": "2H", "quadrupole_coupling_size_MHz": 0.19, "highest_NQR_line_MHz": 0.145}, "O1": {"Vzz_1e21_V_per_m2": -13.9, "asymmetry": 0.44, "isotope": "17O", "quadrupole_coupling_size_MHz": 8.6, "highest_NQR_line_MHz": 2.49}, "O2": {"Vzz_1e21_V_per_m2": -13.9, "asymmetry": 0.56, "isotope": "17O", "quadrupole_coupling_size_MHz": 8.63, "highest_NQR_line_MHz": 2.45}, "O3": {"Vzz_1e21_V_per_m2": -13.9, "asymmetry": 0.51, "isotope": "17O", "quadrupole_coupling_size_MHz": 8.61, "highest_NQR_line_MHz": 2.47}, "N1": {"Vzz_1e21_V_per_m2": -8.1, "asymmetry": 0.04, "isotope": "14N", "quadrupole_coupling_size_MHz": 4.0, "highest_NQR_line_MHz": 3.05}, "N2": {"Vzz_1e21_V_per_m2": -7.61, "asymmetry": 0.38, "isotope": "14N", "quadrupole_coupling_size_MHz": 3.76, "highest_NQR_line_MHz": 3.18}, "N3": {"Vzz_1e21_V_per_m2": -7.68, "asymmetry": 0.46, "isotope": "14N", "quadrupole_coupling_size_MHz": 3.8, "highest_NQR_line_MHz": 3.28}, "N4": {"Vzz_1e21_V_per_m2": -8.19, "asymmetry": 0.03, "isotope": "14N", "quadrupole_coupling_size_MHz": 4.05, "highest_NQR_line_MHz": 3.07}, "Cl": {"Vzz_1e21_V_per_m2": 33.9, "asymmetry": 0.04, "Vzz_axis": "towards a neighbouring C", "isotope": "35Cl", "quadrupole_coupling_size_MHz": 66.9, "highest_NQR_line_MHz": 33.5}}}, "ground_state": {"method": "r²SCAN+rVV10", "program": "dft", "energy_above_hull_meV_per_atom": 187, "magnetic_order": "none"}, "notes_on_the_results": {"notes": ["By Löwdin's projections, Cl's p orbital along the axis of Vzz holds 1.31 electrons, and the two across it 1.97 each on average. These counts move charge from anions to cations, so they compare only between sites with like neighbours, and to about 0.03 electron. In our tests such counts followed large changes of a gradient, but not always those of about 10%.", "Where the asymmetry is near 1, Vzz's sign and axis say little.", "The remaining notes are on the crystal's structure and ground state.", "Its volume ends 7% smaller than in the measured structure from which it began. The calculation leaves out thermal and zero-point expansion."]}, "run_times": {"this_property": ["r²SCAN+rVV10 single point with electric field gradients (62 atoms, 84 k-points): 23 s on 16 vCPUs (AMD EPYC).", "r²SCAN+rVV10 single point (62 atoms, 84 k-points): 39 s on 16 vCPUs (AMD EPYC).", "Together these used 17 vCPU-minutes."]}}